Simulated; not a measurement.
{"title": "A matched pair for the selective deposition of Mo: Mo(CO)₆, with CF₃COOH as the inhibitor, on TiN(100) and on Al₂O₃", "precursor": "Mo(CO)₆ [hexacarbonylmolybdenum]", "inhibitor": "CF₃COOH [trifluoroacetic acid]", "co-reactant": "H₂ [hydrogen]", "series": ["Selective deposition: Mo(CO)₆ [hexacarbonylmolybdenum], after each inhibitor, on two surfaces. The first is bare TiN(100), and the second is amorphous Al₂O₃ with 7.2 OH per nm²"], "method": "Plane-wave PAW DFT, on periodic slabs. Learned potentials quenched any glass and proposed the poses and paths, and r²SCAN+rVV10 refined the lowest, so it gives the structures, bond lengths and charges. The other functionals' energies are single points on those structures, with hybrids only where the slab has a gap. A lower pose or path may exist, and only a few sorts of first reaction were searched. On a layer those were up to three sorts at what is left of the surface, and one attack on the inhibitor.", "known_errors": "Such calculations failed our test of whether they predict a measured selectivity. A kinetic rule, which we fixed beforehand, turned their energies into a call of growth on one surface, on the other, or with no selectivity. It was right for 22 of 50 published cases (44%), where always saying “no selectivity” is right for 25. Of the 25 selective cases it got 6 and had 3 backwards, and it called 9 of the other 25 selective. Where all the functionals agreed it was right for 19 of 38. On 24 further cases it got 11, as does that same guess. This tests the slabs, the energies and that rule together, and says nothing of any one energy's accuracy. The simpler comparisons of rates that are given here weren't tested themselves, and neither they nor the methods' agreement should be read as a forecast of whether or where a film grows. Each surface is one small, ideal patch, which is taken to stay as it is. A rate is that of the most reactive site that was found, however scarce, so a face with few such sites can seem as reactive as one with many. Steps, grain boundaries, dirt, later reactions, the precursor's decomposition in the gas and the growth of nuclei are left out, so a ratio of first steps' rates isn't a film's selectivity. This method's transition states missed our check against measurements: r²SCAN+rVV10 put 18 of 19, mostly of small molecules on silicon and metals, lower against the gas than experiments do, and was off by 0.38 eV on average (76% of their mean size, or 3.7 decades in a rate at 250 °C), and rev-vdW-DF2 by 0.30 eV (59%). A second check judged r²SCAN+rVV10's mean errors by pass marks that we fixed beforehand. Its measurements are mostly of small molecules, and its desorptions mostly of weakly bound ones, near 200 K. The 55 free-energy barriers to desorption from metals were 22% off, mostly too high, which passes, but is no better than guessing one value for all (rev-vdW-DF2 was 30% off, mostly too low, and misses). Without Au and Ag r²SCAN+rVV10's error is 32%, which would miss. The 31 on bare oxides and graphite were 18% off, which passes (rev-vdW-DF2 was 29% off, and misses). The 20 prefactors of desorption were 1.5 decades off, mostly too high, which only just passes, but is no better than guessing one value for all. The 16 free-energy barriers to a first reaction on metals were 26% off, mostly too low, which misses (rev-vdW-DF2 was 26% off, mostly too low, and misses). The 14 free-energy barriers to a layer's decomposition on metals were 51% off, mostly too high, which misses, and is no better than guessing one value for all (rev-vdW-DF2 was 50% off, and misses). The worst was four times too high, in a perfect layer that left its fragments no free site, and 3 more layers gave no value. The 10 chances that a precursor reacts at a collision were 4.2 decades off, too high in 8, which misses, and is no better than guessing one value for all (rev-vdW-DF2 was 4.0 decades off, too high in 8, and misses). About half of those references are our estimates from the dose that saturates a face, whereas the calculation is for its best site. The 12 chances that H₂ or CH₄ reacts at a collision with a metal were 1.6 decades off, too high in 12, which passes (rev-vdW-DF2 was 1.0 decades off, too high in 10, and passes). The 43 full layers' densities were 27% off, which misses. On metals the outcome was right for 42 of 43 molecules that react on heating, and 18 of 27 that leave whole, which misses. Another 5 of its slowest cases hadn't ended. No rate was checked for a precursor of Mo, Ru or Hf, on a native oxide, or for any precursor on a layer. The Al₂O₃ slab isn't in its lowest form. The values here count from the slab as it was prepared, unless they say otherwise.", "definitions": "Energies are electronic ones, in eV, with no zero-point term. A binding energy, a top and a reaction energy count from the surface and the molecule apart, and are negative where they lie lower. A reaction's top is its highest saddle, or what stands in for one, and its products may lie higher still. Its barrier is that top above the whole molecule's bound state, as it's given. No barrier was searched between that state and the gas or a path's start, so the desorption barrier is taken as the binding's size. A reaction's values are those of the site where its path was followed, and its product may lie lower at another. A table of the fastest reaction's rates takes each method's own fastest at each temperature. But on a layer each reaction's way in from the gas was followed too, and gives the top where it's the harder step. A layer's loss counts from the intact layer, with any co-reactant apart. It's that of one of the better-held molecules, so a weaker one may go sooner, and the last ones later. A method that has no value for it is given r²SCAN+rVV10's in the fates. Those and the uptakes are a freshly dosed layer's, before any co-reactant. A star marks what is bound to the surface, and ·H a molecule or ligand that has taken up a hydrogen.", "rates": {"about": "Rates are by transition-state theory, from each named method's energies on r²SCAN+rVV10's structures, with a value for each temperature. The spread is the range of the methods' logarithms. rev-vdW-DF2 and optB88-vdW are close kin, so their agreement shows little. Gases are ideal, with their translation, rigid rotation, symmetry number and spin. Calculated vibrations are r²SCAN+rVV10's harmonic ones, of the whole molecule and of the surface's light atoms that it engages. A small imaginary one counts as real, and any under 50 cm⁻¹ is raised to that. Estimated vibrations come from a rule of ours, which turns a gas's rigid motions into soft vibrations and is fitted to calculated ones, so their prefactors are only typical ones. On 919 calculated states, most of them outside that fit, it misses the free energy's thermal part by 12% on average (about 13-fold in a rate at 280 °C), and by far more with bulky ligands, so it's shifted to match a like calculated state where there is one. For a bulky precursor that is bonded or reacting on an insulator's layer, that shift instead comes from fits of ours to how tightly its structure is held, made on about 4,000 calculated states. With each face left out in turn, they miss those states' thermal part by 5% on average (about threefold in a rate at 250 °C). They're less sure in the most crowded states, and at a top that is no saddle. On a conductor's layer the same fits are used, and are less sure, since they were made on insulators. They're corrected there by half of their mean miss on the clean face, for that precursor or else for others. Every site is taken to cover 0.2 nm², to match the calculated one, to ignore its neighbours and to trap each molecule that strikes it while it's empty. Desorption follows from that by detailed balance. “At once” marks a constant over kT/h, about 10¹³ s⁻¹, where this theory fails and no spread is given. A reaction's rate is how fast an unreacted site is converted for good, if that were its only reaction. A product can fall back until its by-product leaves, or until a further step uses it up, which is assumed to take a second. Only the time that a site spends unreacted is counted, so a rate can exceed that step's. A reaction with no barrier, whose product lies below the bound molecule, is taken straight from the gas, with no wait as that molecule, so its rate is an upper limit. A layer's group that leaves as a molecule counts as lost only once it's in the gas. An H atom that splits off an arriving molecule on a metal is assumed not to return. The rate includes the wait for a molecule, so it can't exceed the collisions, and methods that all reach that limit may still differ on the barrier. Tunnelling, other conformers and a weakly bound molecule's free gliding are left out, so the spread isn't the whole error. These are single steps on an ideal face, and not rates of growth.", "celsius": [150, 250, 350], "pressures_Pa": {"precursor": 10, "inhibitor": 100, "co-reactant": 100}}, "surfaces": {"TiN(100)": {"is": "bare TiN(100)", "work_function_eV": {"r²SCAN+rVV10": 2.79}}, "Al₂O₃": {"is": "amorphous Al₂O₃ with 7.2 OH per nm²", "note": "This is one patch of 1.1 nm² of one glass, whose sites differ from each other and from other patches'.", "slab's_band_edges_from_the_vacuum_eV": {"r²SCAN+rVV10": {"highest_filled": -6.72, "lowest_empty": -2.14}, "HSE06-D3(BJ)": {"highest_filled": -7.6, "lowest_empty": -1.92}}}}, "precursor_on_the_clean_surfaces": {"TiN(100)": {"cell": "1.16 nm², 104 atoms before the gas, 3×3 k-points and 540 eV", "whole_molecule": {"held_by": "2 bonds between its C and the face's Ti and 4 bonds between its O and the face's Ti", "shortest_distances_Å": {"its C to the face's Ti": 2.12, "its O to the face's Ti": 2.11}, "its_most_stretched_bond": "Mo–C, by 9%", "bader_charge_of_the_bound_molecule_e": -1.31, "binding_energy_eV": {"r²SCAN+rVV10": -1.66, "rev-vdW-DF2": -1.1, "optB88-vdW": -1.33, "spread": "0.56 eV (34%)"}, "vibrations": "calculated", "desorption": {"log10_prefactor_per_second_at_250_C": 19.5, "log10_rate_constant_per_second": {"r²SCAN+rVV10": [0.3, 4.0, 6.5], "rev-vdW-DF2": [7.0, 9.4, 11.0], "optB88-vdW": [4.2, 7.2, 9.1], "spread": [6.7, 4.5]}}}, "fastest_reaction_by_r²SCAN+rVV10_at_250_C": {"equation": "Mo(CO)₆ → Mo(CO)₅* + CO* (one of its paths)", "doubts": ["Some of these results are doubtful; see the notes after them."], "sort": "scission of its Mo–CO bond", "lengths_at_its_top_Å": {"Mo–C, parting": 2.5}, "bader_charge_of_the_gas's_atoms_at_its_end_e": -1.59, "reaction_energy_eV": {"r²SCAN+rVV10": -2.49, "rev-vdW-DF2": -1.81, "optB88-vdW": -2.11, "spread": "0.68 eV (27%)"}, "vibrations": "calculated", "log10_prefactor_per_second_at_250_C": 13.7, "notes_on_the_results": {"doubts": ["Its saddle is DFT's version of a proposed path's top, and wasn't joined to the reactants and the product, so a higher one may lie on the way.", "Its reaction energy is that of a lower form of the product, to which no way was calculated."]}}, "other_reactions": [{"equation": "Mo(CO)₆ → MoC₆O₆*, with new covalent bonds", "no_result": "DFT followed it, but its top, its product or its rate was unsound, so its values are left out. As calculated it wasn't clearly faster than those that are given, though it might be."}, {"equation": "Mo(CO)₆ → Mo(CO)₅* + CO* (one of its paths)", "doubts": ["Some of these results are doubtful; see the notes after them."], "r²SCAN+rVV10": {"reaction_energy_eV": -2.49}, "notes_on_the_results": {"doubts": ["Its saddle is very loose, or another motion's.", "Its reaction energy is that of a lower form of the product, to which no way was calculated."]}}]}, "Al₂O₃": "It isn't given here."}, "inhibitor_on_the_clean_surfaces": {"TiN(100)": {"cell": "1.16 nm², 104 atoms before the gas, 3×3 k-points and 570 eV", "whole_molecule": {"held_by": "1 bond between its O and the face's Ti and 1 bond between its C and the face's Ti", "shortest_distances_Å": {"its O to the face's Ti": 1.88, "its C to the face's Ti": 2.25}, "its_most_stretched_bond": "C–O, by 18%", "bader_charge_of_the_bound_molecule_e": -1.21, "binding_energy_eV": {"r²SCAN+rVV10": -1.7, "rev-vdW-DF2": -1.25, "optB88-vdW": -1.49, "spread": "0.45 eV (26%)"}, "vibrations": "calculated", "desorption": {"log10_prefactor_per_second_at_250_C": 18.3, "log10_rate_constant_per_second": {"r²SCAN+rVV10": [-1.4, 2.4, 4.9], "rev-vdW-DF2": [3.8, 6.6, 8.5], "optB88-vdW": [1.0, 4.3, 6.6], "spread": [5.2, 4.2, 3.6]}}}, "fastest_reaction_by_r²SCAN+rVV10_at_250_C": {"equation": "CF₃COOH → O₂CCF₃* + H*, with the H going to the face's N", "doubts": ["Some of these results are doubtful; see the notes after them."], "sort": "scission of its O–H bond at the face's N", "bader_charge_of_the_gas's_atoms_at_its_end_e": -0.46, "reaction_energy_eV": {"r²SCAN+rVV10": -2.09, "rev-vdW-DF2": -1.78, "optB88-vdW": -1.92, "spread": "0.31 eV (15%)"}, "vibrations": "calculated", "notes_on_the_results": {"doubts": ["No barrier was found on the path to its product, so its rate is an upper limit."]}}}, "Al₂O₃": {"cell": "1.11 nm², 111 atoms before the gas, 1×1 k-points and 570 eV", "whole_molecule": {"held_by": "1 hydrogen bond between its H and the face's O and 1 hydrogen bond between its O and the face's H", "shortest_distances_Å": {"its H to the face's O": 1.3, "its O to the face's H": 1.7}, "its_most_stretched_bond": "O–H, by 16%", "bader_charge_of_the_bound_molecule_e": -0.1, "binding_energy_eV": {"r²SCAN+rVV10": -1.4, "rev-vdW-DF2": -1.24, "optB88-vdW": -1.39, "HSE06-D3(BJ)": -1.27, "ωB97M-V": -1.28, "spread": "0.16 eV (11%)"}, "vibrations": "calculated", "desorption": {"log10_prefactor_per_second_at_250_C": 18.3, "log10_rate_constant_per_second": {"r²SCAN+rVV10": [1.9, 5.0, 7.1], "rev-vdW-DF2": [3.8, 6.6, 8.5], "optB88-vdW": [2.1, 5.2, 7.3], "HSE06-D3(BJ)": [3.5, 6.3, 8.2], "ωB97M-V": [3.3, 6.2, 8.1], "spread": [1.9, 1.6, 1.4]}}}, "fastest_reaction_by_r²SCAN+rVV10_at_250_C": {"equation": "OH* + CF₃COOH → O₂CCF₃* + H₂O (one of its paths)", "doubts": ["Some of these results are doubtful; see the notes after them."], "sort": "condensation of its O–H with the face's O–H group", "lengths_at_its_top_Å": {"O–H, parting": 1.94, "H–O, forming": 0.97, "Al–O, forming": 2.41}, "reaction_energy_with_the_by_product_in_the_gas_eV": {"r²SCAN+rVV10": -0.27, "rev-vdW-DF2": -0.12, "optB88-vdW": -0.19, "HSE06-D3(BJ)": -0.24, "ωB97M-V": -0.28, "spread": "0.16 eV (59%)"}, "the_same_with_the_product_settled_to_a_lower_form_which_the_rates_do_not_use_eV": {"r²SCAN+rVV10": -1.02, "rev-vdW-DF2": -0.83, "optB88-vdW": -0.95, "HSE06-D3(BJ)": -0.95, "ωB97M-V": -1.08, "spread": "0.25 eV (25%)"}, "desorption_barrier_of_the_by_product_eV": {"r²SCAN+rVV10": 1.15, "rev-vdW-DF2": 1.04, "optB88-vdW": 1.09, "HSE06-D3(BJ)": 1.03, "ωB97M-V": 1.12, "spread": "0.12 eV (10%)"}, "vibrations": "calculated", "log10_prefactor_per_second_at_250_C": 12.2, "notes_on_the_results": {"doubts": ["One of its bonds parts where no saddle was located, so its saddle is that of another stage."]}}, "other_reactions": [{"equation": "CF₃COOH → C₂O₂F₃* + H*", "doubts": ["Some of these results are doubtful; see the notes after them."], "r²SCAN+rVV10": {"reaction_energy_eV": -1.81}, "notes_on_the_results": {"doubts": ["No barrier was found.", "At 250 °C its product mostly falls back.", "Its reaction energy is that of a lower form of the product, to which no way was calculated."]}}, {"equation": "CF₃COOH → O₂CCF₃* + H*", "doubts": ["Some of these results are doubtful; see the notes after them."], "r²SCAN+rVV10": {"reaction_energy_eV": -1.34}, "notes_on_the_results": {"doubts": ["At 250 °C its product mostly falls back.", "Its product is only a shoulder just past the saddle, and no settled form of it was found."]}}, {"equation": "OH* + CF₃COOH → O₂CCF₃* + H₂O (one of its paths)", "r²SCAN+rVV10": {"reaction_energy_with_the_by_product_in_the_gas_eV": 0.01}, "notes_on_the_results": {"doubts": ["No barrier was found."]}}]}}, "inhibitor_layers": {"TiN(100)": {"form": "a layer of C₂O₂F₃ from CF₃COOH, held by O–Ti bonds (CF₃COOH → C₂O₂F₃* + ½ H₂)", "molecules_in_the_cell": 10, "molecules_per_nm2": 5.6, "height_Å": 4.7, "bonds_to_the_face": {"O–Ti": {"for_each_molecule": 2.0, "mean_Å": 2.05}}, "share_of_the_face_hidden_from_above": 0.94, "widest_opening_from_above_Å": 0.9, "widest_opening_with_one_missing_Å": 3.1, "energy_of_adding_the_first_eV": {"r²SCAN+rVV10": -2.78, "rev-vdW-DF2": -2.46, "optB88-vdW": -2.65, "spread": "0.32 eV (12%)"}, "loss_by_heat": {"equation": "C₂F₃O₂* → C₂F₃O* + O*", "doubts": ["An acid's layer on a metal may also decompose by C–F scission, which wasn't searched, and so may go far sooner than this.", "Some of these results are doubtful; see the notes after them."], "reaction_energy_eV": {"r²SCAN+rVV10": 2.43, "rev-vdW-DF2": 2.5, "optB88-vdW": 2.34, "spread": "0.16 eV (7%)"}, "vibrations": "calculated and estimated", "log10_rate_of_crossing_its_top_per_molecule_per_second": {"r²SCAN+rVV10": [-17.6, -11.7, -7.7], "rev-vdW-DF2": [-18.3, -12.3, -8.2], "optB88-vdW": [-16.7, -11.0, -7.1], "spread": [1.6, 1.3, 1.1]}, "notes_on_the_results": {"doubts": ["By r²SCAN+rVV10 at 250 °C its product mostly falls back, so its rate of crossing is an upper limit on its decomposing by this path.", "In C₂F₃O₂* → C₂F₃O* + O* nothing was followed to the gas. Its products lie where the path ended, which may be far above their lowest places. So the molecule may decompose nearly as fast as it crosses that top.", "The layer is crowded, in that its weakest molecule gains 0.4 eV less than a lone one in r²SCAN+rVV10. Any one molecule's loss can relieve that, so a fast loss may only thin the layer."]}}, "loss_by_H₂": {"equation": "C₂F₃O₂* + H₂ → CF₃COOH + H*", "doubts": ["Some of these results are doubtful; see the notes after them."], "note": "In r²SCAN+rVV10 its top is crossed far faster than this, and the rate is set by the escape of what leaves.", "reaction_energy_with_the_by_product_adsorbed_eV": {"r²SCAN+rVV10": 1.51, "rev-vdW-DF2": 1.58, "optB88-vdW": 1.58, "spread": "0.07 eV (5%)"}, "reaction_energy_with_the_by_product_in_the_gas_eV": {"r²SCAN+rVV10": 3.02, "rev-vdW-DF2": 2.64, "optB88-vdW": 2.93, "spread": "0.38 eV (13%)"}, "vibrations": "calculated", "log10_rate_per_molecule_per_second": {"r²SCAN+rVV10": [-26.6, -19.6, -14.9], "rev-vdW-DF2": [-22.0, -15.9, -11.8], "optB88-vdW": [-25.5, -18.7, -14.2], "spread": [4.6, 3.7, 3.1]}, "notes_on_the_results": {"doubts": ["A stretch of its way has no located saddle, and a higher one may lie there.", "The layer is crowded, in that its weakest molecule gains 0.4 eV less than a lone one in r²SCAN+rVV10. Any one molecule's loss can relieve that, so a fast loss may only thin the layer."]}}}, "Al₂O₃": {"form": "a layer of C₂O₂F₃ from CF₃COOH, held by O–Al bonds, in place of some of the face's OH (CF₃COOH + OH* → C₂O₂F₃* + H₂O)", "molecules_in_the_cell": 4, "molecules_per_nm2": 3.6, "height_Å": 2.9, "bonds_to_the_face": {"O–Al": {"for_each_molecule": 1.5, "mean_Å": 1.9}}, "hydrogen_bonds": {"the face's O–H to its O": {"for_each_molecule": 0.8, "mean_Å": 1.87}}, "share_of_the_face_hidden_from_above": 0.73, "widest_opening_from_above_Å": 2.9, "widest_opening_with_one_missing_Å": 5.3, "face's_protons_left_in_the_cell": {"O–H": 4}, "energy_of_adding_the_first_eV": {"r²SCAN+rVV10": -1.01, "rev-vdW-DF2": -0.84, "optB88-vdW": -0.95, "HSE06-D3(BJ)": -0.95, "ωB97M-V": -1.08, "spread": "0.24 eV (24%)"}, "loss_by_heat": {"equation": "C₂F₃O₂* + H* → CF₃COOH", "doubts": ["Some of these results are doubtful; see the notes after them."], "note": "In r²SCAN+rVV10 its top is crossed far faster than this, and the rate is set by the escape of what leaves.", "reaction_energy_with_the_by_product_adsorbed_eV": {"rev-vdW-DF2": 0.72, "optB88-vdW": 0.63, "HSE06-D3(BJ)": 0.83, "ωB97M-V": 0.74}, "reaction_energy_with_the_by_product_in_the_gas_eV": {"rev-vdW-DF2": 1.46, "optB88-vdW": 1.61, "HSE06-D3(BJ)": 1.6, "ωB97M-V": 1.65}, "vibrations": "calculated", "log10_rate_per_molecule_per_second": {"rev-vdW-DF2": [1.8, 4.9, 6.9], "optB88-vdW": [0.1, 3.5, 5.8], "HSE06-D3(BJ)": [0.2, 3.6, 5.8], "ωB97M-V": [-0.4, 3.1, 5.5]}, "notes_on_the_results": {"doubts": ["The layer is crowded, in that its weakest molecule gains 0.7 eV less than a lone one in r²SCAN+rVV10. Any one molecule's loss can relieve that, so a fast loss may only thin the layer."]}}, "loss_by_H₂": {"equation": "C₂F₃O₂* + H₂ → CF₃COOH + H*", "doubts": ["Some of these results are doubtful; see the notes after them."], "reaction_energy_with_the_by_product_in_the_gas_eV": {"rev-vdW-DF2": 1.99, "optB88-vdW": 2.18, "HSE06-D3(BJ)": 1.92, "ωB97M-V": 2.05}, "vibrations": "calculated", "log10_rate_per_molecule_per_second": {"rev-vdW-DF2": [-19.1, -14.7, -11.8], "optB88-vdW": [-19.1, -14.7, -11.7], "HSE06-D3(BJ)": [-18.9, -14.6, -11.7], "ωB97M-V": [-19.5, -15.0, -12.0]}, "notes_on_the_results": {"doubts": ["The layer is crowded, in that its weakest molecule gains 0.7 eV less than a lone one in r²SCAN+rVV10. Any one molecule's loss can relieve that, so a fast loss may only thin the layer."]}}}}, "precursor_on_a_full_layer": {"TiN(100)": {"cell": "1.78 nm², with 230 atoms in the slab and its layer, 2×2 k-points and a cutoff of 570 eV", "not_searched": ["The clean face's reaction Mo(CO)₆ → MoC₆O₆*, with new covalent bonds wasn't searched here."], "whole_molecule": {"held_by": "no bond or hydrogen bond, going by distances", "shortest_distances_Å": {"its O to an inhibitor's F": 2.92}, "height_of_its_Mo_above_the_undisturbed_layer's_highest_heavy_atom_Å": 3.9, "bader_charge_of_the_bound_molecule_e": 0.01, "binding_energy_eV": {"r²SCAN+rVV10": -0.35, "rev-vdW-DF2": -0.25, "optB88-vdW": -0.45, "spread": "0.20 eV (57%)"}, "vibrations": "estimated", "desorption": {"log10_rate_constant_per_second": {"r²SCAN+rVV10": ["at once", "at once", "at once"], "rev-vdW-DF2": ["at once", "at once", "at once"], "optB88-vdW": [12.4, "at once", "at once"]}}}}, "Al₂O₃": {"note": "These take the layer as given, though r²SCAN+rVV10 doesn't show it to stay at 250 or 350 °C.", "cell": "1.11 nm², with 131 atoms in the slab and its layer, 1×1 k-points and a cutoff of 570 eV", "not_searched": ["The products of loss of its CO to the gas didn't keep their bonds as DFT relaxed them."], "whole_molecule": {"held_by": "no bond or hydrogen bond, going by distances", "shortest_distances_Å": {"its C to an inhibitor's F": 2.97}, "height_of_its_Mo_above_the_undisturbed_layer's_highest_heavy_atom_Å": 0.8, "bader_charge_of_the_bound_molecule_e": 0.01, "binding_energy_eV": {"r²SCAN+rVV10": -0.63, "rev-vdW-DF2": -0.46, "optB88-vdW": -0.79, "HSE06-D3(BJ)": -0.54, "ωB97M-V": -0.65, "spread": "0.33 eV (52%)"}, "vibrations": "estimated", "desorption": {"log10_prefactor_per_second_at_250_C": 16.4, "log10_rate_constant_per_second": {"r²SCAN+rVV10": [10.2, 11.4, 12.2], "rev-vdW-DF2": [12.3, "at once", "at once"], "optB88-vdW": [8.3, 9.9, 10.9], "HSE06-D3(BJ)": [11.4, 12.4, 13.0], "ωB97M-V": [10.0, 11.2, 12.1], "spread": [4.0, null, null]}}}}}, "precursor_on_a_layer_with_one_molecule_missing": {"TiN(100)": {"cell": "1.78 nm², with 223 atoms in the slab and its layer, 2×2 k-points and a cutoff of 570 eV", "not_searched": ["The clean face's reaction Mo(CO)₆ → MoC₆O₆*, with new covalent bonds wasn't searched here."], "whole_molecule": {"held_by": "no bond or hydrogen bond, going by distances", "shortest_distances_Å": {"its C to an inhibitor's F": 2.97}, "height_of_its_Mo_above_the_undisturbed_layer's_highest_heavy_atom_Å": 2.0, "bader_charge_of_the_bound_molecule_e": 0.02, "binding_energy_eV": {"r²SCAN+rVV10": -0.75, "rev-vdW-DF2": -0.55, "optB88-vdW": -0.88, "spread": "0.33 eV (44%)"}, "vibrations": "estimated", "desorption": {"log10_prefactor_per_second_at_250_C": 16.4, "log10_rate_constant_per_second": {"r²SCAN+rVV10": [8.8, 10.3, 11.2], "rev-vdW-DF2": [11.2, 12.2, 12.9], "optB88-vdW": [7.2, 9.0, 10.2], "spread": [4.0, 3.2, 2.7]}}}}, "Al₂O₃": {"note": "These take the layer as given, though r²SCAN+rVV10 doesn't show it to stay at 250 or 350 °C.", "cell": "1.11 nm², with 126 atoms in the slab and its layer, 1×1 k-points and a cutoff of 570 eV", "whole_molecule": {"held_by": "bonding of its O to the face's Al", "shortest_distances_Å": {"its O to the face's Al": 2.31}, "height_of_its_Mo_above_the_undisturbed_layer's_highest_heavy_atom_Å": -0.4, "bader_charge_of_the_bound_molecule_e": 0.0, "binding_energy_eV": {"r²SCAN+rVV10": -1.06, "rev-vdW-DF2": -0.78, "optB88-vdW": -1.17, "HSE06-D3(BJ)": -0.95, "ωB97M-V": -1.12, "spread": "0.39 eV (37%)"}, "vibrations": "estimated", "desorption": {"log10_prefactor_per_second_at_250_C": 16.7, "log10_rate_constant_per_second": {"r²SCAN+rVV10": [7.6, 9.0], "rev-vdW-DF2": [8.7, 10.3, 11.3], "optB88-vdW": [4.1, 6.5, 8.1], "HSE06-D3(BJ)": [6.7, 8.6, 9.9], "ωB97M-V": [4.7, 7.0, 8.5]}}}, "fastest_reaction_by_r²SCAN+rVV10_at_250_C": {"equation": "[C₂F₃O₂]* + Mo(CO)₆ → [C₂F₃O₂]Mo(CO)₅* + CO, where the inhibitor's group is in square brackets", "doubts": ["Some of these results are doubtful; see the notes after them."], "sort": "an attack at a lone pair of the inhibitor's O", "lengths_at_its_top_Å": {"Mo–C, parting": 3.47, "Mo–O, forming": 3.17}, "reaction_energy_with_the_by_product_in_the_gas_eV": {"r²SCAN+rVV10": 0.61, "rev-vdW-DF2": 0.76, "optB88-vdW": 0.43, "HSE06-D3(BJ)": 0.63, "ωB97M-V": 0.43, "spread": "0.33 eV (54%)"}, "desorption_barrier_of_the_by_product_eV": {"r²SCAN+rVV10": 0.23, "rev-vdW-DF2": 0.22, "optB88-vdW": 0.28, "HSE06-D3(BJ)": 0.24, "ωB97M-V": 0.21, "spread": "0.07 eV (30%)"}, "vibrations": "calculated and estimated", "log10_prefactor_per_second_at_250_C": 13.0, "notes_on_the_results": {"doubts": ["Other bonds changed too, or an inhibitor was pushed up, and the energies include that."]}}, "other_reactions": [{"equation": "Mo(CO)₆ → Mo(CO)₅* + CO", "r²SCAN+rVV10": {"reaction_energy_with_the_by_product_in_the_gas_eV": 0.46}}]}}, "comparison": {"about": "These are calculated steps on ideal slabs, and no forecast of whether or where a film grows, even where the methods agree. A rule that we built on such steps called 22 of 50 published cases of selective deposition rightly (44%), where always saying “no selectivity” gets 25. What follows comes from the same states as the rates above. The precursor's uptake is how often an empty site gains it for at least a second. Where the bound molecule stays that long, every collision is assumed to count, less any that a calculated saddle before that state turns back. Otherwise it's the collisions times the chance of its likeliest reaction that leaves its central atom there. It has a range where a product can fall back or carry that atom off, or where the whole molecule, if it ignored its neighbours, would fill most sites but leaves within a second, as the further step that uses that state up takes a second or no time. Where r²SCAN+rVV10 has a by-product leave within that second, its calculated exit is the further step, and gives no range. By our own criterion the inhibitor stays where a lone molecule takes the layer's form within 100 s at 100 Pa, and then can't return to the gas within a second. A form that loses an H to a metal, or an acidic one to a bare metallic nitride's N or a metal's adsorbed O (whose hop to the metal is assumed), stays instead unless it's over 0.2 eV uphill in free energy, with that H adsorbed or gone as H₂ at 0.1 Pa, and always where we lack the H's energy. The layer is then taken to be complete, unless heat removes one of its molecules, or takes one over the top of a scission on a metal (other than a β hydrogen's), within a second, which may only thin it, and the precursor then has no rate. Nor has it where a form that wouldn't last crosses such a top, or loses one of two fragments other than H, sooner than it returns to the gas. Otherwise, where no form stays the surface is taken to be clean, though a few molecules may still break there, and where only another form does, whose layer wasn't calculated, the precursor has no rate. A layer is full by our own cut-off on what a further molecule gains, and a missing molecule's site is as it was before the inhibitor came. Further bonds, cross-links and reactions of a molecule's leftover ligands are left out, and only a few sorts of loss were searched. A form that has given off a by-product is assumed not to return, though on a hydroxylated oxide it might, by taking a neighbouring OH's proton.", "the_inhibitor's_fate": {"TiN(100)": {"note": "These leave out a possible way of decomposing, which wasn't searched.", "r²SCAN+rVV10": ["stays", "stays", "stays"], "rev-vdW-DF2": ["stays", "stays", "stays"], "optB88-vdW": ["stays", "stays", "stays"]}, "Al₂O₃": {"rev-vdW-DF2": ["thins or decomposes", "thins or decomposes", "thins or decomposes"], "optB88-vdW": ["thins or decomposes", "thins or decomposes", "thins or decomposes"], "ωB97M-V": ["stays", "thins or decomposes", "thins or decomposes"]}}}, "run_times": {"about": "Measured hours of all the calculations that this pair draws on, most of which other records share. A card is a GPU.", "programs": ["dft", "dft", "PET-MAD-S 1.6.0", "dft-python", "simple-dftd3 1.7"], "r²SCAN+rVV10": {"core_hours": 2446.92}, "rev-vdW-DF2": {"core_hours": 216.29}, "optB88-vdW": {"core_hours": 251.49}, "HSE06-D3(BJ)": {"core_hours": 63.36, "card_hours": 0.03}, "ωB97M-V": {"core_hours": 167.28, "card_hours": 0.06}, "searches, and other runs": {"core_hours": 1045.06, "card_hours": 0.25}}}